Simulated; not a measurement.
{"material": "Ge/Si₀.₈₄₃₇₅Ge₀.₁₅₆₂₅ on Si₀.₁₅₆₂₅Ge₀.₈₄₃₇₅(001)", "family": "junctions of silicon, germanium and tin", "design": {"substrate": "Si0.15625Ge0.84375", "face": "001", "first": "Ge", "second": "Si0.84375Ge0.15625"}, "junction": "Ge/Si₀.₈₄₃₇₅Ge₀.₁₅₆₂₅ on Si₀.₁₅₆₂₅Ge₀.₈₄₃₇₅(001)", "substrate": "Si0.15625Ge0.84375", "face": "001", "method": "VASP. Each layer is strained to the substrate's lattice and relaxed in r²SCAN+rVV10. Its band edges are HSE06's, plus the shift that spin–orbit coupling gives the valence edge in r²SCAN. A superlattice of the two, relaxed in r²SCAN, lines them up. An alloy's conduction edge is the centre of its lowest unfolded valley. Its valence edge comes from the centre of its cell's three top levels, split again by the standard three-band formula, with its parents' calculated splitting under this strain and the cell's own strength of spin–orbit coupling.", "check_against_measurements": {"summary": "Against 19 measured junctions on (001), the barrier for holes missed by 0.10 eV on average, which passed narrowly. Most were measured by only one laboratory each, 17 have pure silicon as one side, and only three differ in tin, by up to 10%. The four barriers for electrons all join silicon to alloys with at most 35% germanium, so those in germanium-rich or tin alloys are unchecked, as are junctions of germanium with its tin alloys, the (110) face and the gaps.", "properties": {"barrier for holes": {"bar": "met", "least_change_taken_as_resolved": "0.2 eV"}, "barrier for electrons": {"bar": "missed, with only four measured junctions against the six needed, though those were 0.05 eV off on average", "least_change_taken_as_resolved": "0.2 eV"}}}, "limits": "The atoms are at rest and the interfaces abrupt. Each layer is taken as coherent and uniform, whether or not it could be grown so. This method's gaps are mostly too small, by up to about 0.3 eV in cubic III–V compounds, 0.5 in cubic II–VI ones and 0.9 in ZnO, so it can close a narrow gap that is really open. Against the centre of the top levels in cells of 256 atoms, in r²SCAN without spin–orbit coupling, an alloy's valence edge was mostly within 0.04 eV, but up to 0.12 too low in alloys of very unlike anions, whose highest, partly localised level lay up to 0.18 above it. The small cell also mixes the valleys, so the conduction edge can lie 0.3 eV above the cell's lowest level, and is then uncertain by about 0.1.", "definition": "A barrier is the step in energy that a carrier meets in passing from the first layer into the second, as the mean of the superlattice's two interfaces. For electrons it is the second layer's conduction edge less the first's, and for holes the first layer's valence edge less the second's.", "barriers_eV": {"HSE06": {"electrons": -0.62, "holes": 0.434}, "HSE06 with spin–orbit coupling": {"electrons": -0.62, "holes": 0.525}}, "alignment_as_calculated": "of type II, with electrons in the second layer and holes in the first, whose edges lie 0.09 eV apart (within the method's error of touching)", "first_layer": {"material": "Ge", "cell": "four atoms", "unstrained_a_by_Vegards_law_A": 5.65, "mean_strain_in_plane_percent": -0.6, "strain_along_growth_axis_percent": 0.48, "mean_tensile_stress_in_plane_GPa": -0.9, "mean_bond_lengths_A": {"Ge–Ge": 2.441}, "band_gap_eV": {"HSE06": 0.806, "HSE06 with spin–orbit coupling": 0.71}, "HSE06_valleys_above_conduction_edge_eV": {"L": [-0.0, -0.0, 0.0, 0.0], "Γ": [0.14], "Δ": [0.17, 0.17, 0.27], "X": [0.37, 0.37, 0.46]}, "r2SCAN_splitting_of_top_two_valence_bands_eV": 0.054, "structure_before_relaxing": {"cell_A": [[3.971, 0.0, 0.0], [0.0, 3.971, 0.0], [0.0, 0.0, 5.682]], "symbols": ["Ge", "Ge", "Ge", "Ge"], "positions_A": [[0.0, 0.0, 0.71], [1.986, 0.0, 2.131], [1.986, 1.986, 3.551], [0.0, 1.986, 4.972]]}, "structure_after_relaxing": {"cell_A": [[3.971, 0.0, 0.0], [0.0, 3.971, 0.0], [0.0, 0.0, 5.677]], "symbols": ["Ge", "Ge", "Ge", "Ge"], "positions_A": [[0.0, -0.0, 0.71], [1.986, 0.0, 2.129], [1.986, 1.986, 3.548], [-0.0, 1.986, 4.968]]}}, "second_layer": {"material": "Si0.84375Ge0.15625", "cell": "one special quasirandom structure of 32 atoms", "unstrained_a_by_Vegards_law_A": 5.466, "mean_strain_in_plane_percent": 2.74, "strain_along_growth_axis_percent": -2.26, "mean_tensile_stress_in_plane_GPa": 4.6, "mean_bond_lengths_A": {"Ge–Ge": 2.463, "Si–Ge": 2.417, "Si–Si": 2.382}, "band_gap_eV": {"HSE06": 0.62, "HSE06 with spin–orbit coupling": 0.615}, "HSE06_valleys_above_conduction_edge_eV": {"Δ": [0.46, 0.45, 0.0], "X": [0.53, 0.53, 0.17], "L": [0.93, 0.93, 0.93, 0.94], "Γ": [2.25]}, "splitting_of_top_two_valence_bands_from_its_parents_under_this_strain_eV": 0.323, "small_cells_own_highest_level_above_the_valence_edge_eV": -0.003, "structure_before_relaxing": {"cell_A": [[7.942, 0.0, 0.0], [0.0, 7.942, 0.0], [0.0, 0.0, 10.657]], "symbols": ["Si", "Si", "Si", "Si", "Si", "Si", "Si", "Si", "Si", "Si", "Si", "Ge", "Si", "Si", "Si", "Ge", "Ge", "Si", "Si", "Si", "Si", "Si", "Si", "Si", "Si", "Ge", "Si", "Si", "Si", "Si", "Si", "Ge"], "positions_A": [[0.0, 0.0, 0.666], [1.986, 0.0, 1.998], [1.986, 1.986, 3.33], [0.0, 1.986, 4.663], [0.0, 0.0, 5.995], [1.986, 0.0, 7.327], [1.986, 1.986, 8.659], [0.0, 1.986, 9.991], [0.0, 3.971, 0.666], [1.986, 3.971, 1.998], [1.986, 5.957, 3.33], [0.0, 5.957, 4.663], [0.0, 3.971, 5.995], [1.986, 3.971, 7.327], [1.986, 5.957, 8.659], [0.0, 5.957, 9.991], [3.971, 0.0, 0.666], [5.957, 0.0, 1.998], [5.957, 1.986, 3.33], [3.971, 1.986, 4.663], [3.971, 0.0, 5.995], [5.957, 0.0, 7.327], [5.957, 1.986, 8.659], [3.971, 1.986, 9.991], [3.971, 3.971, 0.666], [5.957, 3.971, 1.998], [5.957, 5.957, 3.33], [3.971, 5.957, 4.663], [3.971, 3.971, 5.995], [5.957, 3.971, 7.327], [5.957, 5.957, 8.659], [3.971, 5.957, 9.991]]}, "structure_after_relaxing": {"cell_A": [[7.942, 0.0, 0.0], [0.0, 7.942, 0.0], [0.0, 0.0, 10.685]], "symbols": ["Si", "Si", "Si", "Si", "Si", "Si", "Si", "Si", "Si", "Si", "Si", "Ge", "Si", "Si", "Si", "Ge", "Ge", "Si", "Si", "Si", "Si", "Si", "Si", "Si", "Si", "Ge", "Si", "Si", "Si", "Si", "Si", "Ge"], "positions_A": [[0.001, 0.026, 0.69], [1.964, 0.011, 2.029], [1.982, 1.988, 3.355], [0.003, 1.985, 4.687], [0.003, 0.028, 6.032], [1.989, 0.011, 7.341], [1.986, 1.987, 8.677], [0.004, 1.983, 10.014], [0.025, 3.946, 0.668], [1.989, 3.959, 2.007], [2.007, 5.954, 3.322], [0.004, 5.958, 4.684], [-0.0, 3.943, 6.025], [1.985, 3.961, 7.334], [1.981, 5.957, 8.629], [0.004, 5.96, 10.012], [3.971, 0.03, 0.684], [5.978, 0.011, 2.03], [5.96, 1.963, 3.376], [3.968, 1.981, 4.68], [3.968, 0.004, 6.01], [5.953, 0.011, 7.342], [5.956, 1.991, 8.683], [3.967, 2.007, 9.992], [3.946, 3.941, 0.661], [5.953, 3.958, 2.008], [5.936, 5.977, 3.343], [3.968, 5.961, 4.677], [3.971, 3.967, 6.003], [5.957, 3.961, 7.335], [5.961, 5.953, 8.636], [3.967, 5.933, 9.988]]}}, "superlattice_before_relaxing": {"cell_A": [[7.942, 0.0, 0.0], [0.0, 7.942, 0.0], [0.0, 0.0, 33.059]], "symbols": ["Ge", "Ge", "Ge", "Ge", "Ge", "Ge", "Ge", "Ge", "Ge", "Ge", "Ge", "Ge", "Ge", "Ge", "Ge", "Ge", "Ge", "Ge", "Ge", "Ge", "Ge", "Ge", "Ge", "Ge", "Ge", "Ge", "Ge", "Ge", "Ge", "Ge", "Ge", "Ge", "Ge", "Ge", "Ge", "Ge", "Ge", "Ge", "Ge", "Ge", "Ge", "Ge", "Ge", "Ge", "Ge", "Ge", "Ge", "Ge", "Si", "Si", "Si", "Si", "Si", "Si", "Si", "Si", "Si", "Si", "Si", "Ge", "Si", "Si", "Si", "Ge", "Ge", "Si", "Si", "Si", "Si", "Si", "Si", "Si", "Si", "Ge", "Si", "Si", "Si", "Si", "Si", "Ge", "Si", "Si", "Si", "Si", "Si", "Si", "Si", "Ge", "Ge", "Si", "Si", "Si", "Si", "Ge", "Si", "Si"], "positions_A": [[7.942, 7.942, 0.71], [1.986, 7.942, 2.129], [1.986, 1.986, 3.548], [7.942, 1.986, 4.968], [7.942, 7.942, 6.387], [1.986, 7.942, 7.806], [1.986, 1.986, 9.226], [7.942, 1.986, 10.645], [7.942, 7.942, 12.064], [1.986, 7.942, 13.484], [1.986, 1.986, 14.903], [7.942, 1.986, 16.322], [7.942, 3.971, 0.71], [1.986, 3.971, 2.129], [1.986, 5.957, 3.548], [7.942, 5.957, 4.968], [7.942, 3.971, 6.387], [1.986, 3.971, 7.806], [1.986, 5.957, 9.226], [7.942, 5.957, 10.645], [7.942, 3.971, 12.064], [1.986, 3.971, 13.484], [1.986, 5.957, 14.903], [7.942, 5.957, 16.322], [3.971, 7.942, 0.71], [5.957, 7.942, 2.129], [5.957, 1.986, 3.548], [3.971, 1.986, 4.968], [3.971, 7.942, 6.387], [5.957, 7.942, 7.806], [5.957, 1.986, 9.226], [3.971, 1.986, 10.645], [3.971, 7.942, 12.064], [5.957, 7.942, 13.484], [5.957, 1.986, 14.903], [3.971, 1.986, 16.322], [3.971, 3.971, 0.71], [5.957, 3.971, 2.129], [5.957, 5.957, 3.548], [3.971, 5.957, 4.968], [3.971, 3.971, 6.387], [5.957, 3.971, 7.806], [5.957, 5.957, 9.226], [3.971, 5.957, 10.645], [3.971, 3.971, 12.064], [5.957, 3.971, 13.484], [5.957, 5.957, 14.903], [3.971, 5.957, 16.322], [0.001, 0.026, 17.722], [1.964, 0.011, 19.061], [1.982, 1.988, 20.387], [0.003, 1.985, 21.719], [0.003, 0.028, 23.064], [1.989, 0.011, 24.373], [1.986, 1.987, 25.709], [0.004, 1.983, 27.046], [0.025, 3.946, 17.7], [1.989, 3.959, 19.039], [2.007, 5.954, 20.354], [0.004, 5.958, 21.716], [7.942, 3.943, 23.056], [1.985, 3.961, 24.366], [1.981, 5.957, 25.661], [0.004, 5.96, 27.044], [3.971, 0.03, 17.716], [5.978, 0.011, 19.062], [5.96, 1.963, 20.408], [3.968, 1.981, 21.712], [3.968, 0.004, 23.042], [5.953, 0.011, 24.374], [5.956, 1.991, 25.715], [3.967, 2.007, 27.024], [3.946, 3.941, 17.693], [5.953, 3.958, 19.04], [5.936, 5.977, 20.375], [3.968, 5.961, 21.709], [3.971, 3.967, 23.035], [5.957, 3.961, 24.367], [5.961, 5.953, 25.668], [3.967, 5.933, 27.019], [0.001, 0.026, 28.407], [1.964, 0.011, 29.746], [1.982, 1.988, 31.072], [0.003, 1.985, 32.404], [0.025, 3.946, 28.385], [1.989, 3.959, 29.724], [2.007, 5.954, 31.039], [0.004, 5.958, 32.401], [3.971, 0.03, 28.4], [5.978, 0.011, 29.747], [5.96, 1.963, 31.093], [3.968, 1.981, 32.397], [3.946, 3.941, 28.377], [5.953, 3.958, 29.724], [5.936, 5.977, 31.059], [3.968, 5.961, 32.394]]}, "superlattice_after_relaxing": {"cell_A": [[7.942, 0.0, 0.0], [0.0, 7.942, 0.0], [0.0, 0.0, 33.059]], "symbols": ["Ge", "Ge", "Ge", "Ge", "Ge", "Ge", "Ge", "Ge", "Ge", "Ge", "Ge", "Ge", "Ge", "Ge", "Ge", "Ge", "Ge", "Ge", "Ge", "Ge", "Ge", "Ge", "Ge", "Ge", "Ge", "Ge", "Ge", "Ge", "Ge", "Ge", "Ge", "Ge", "Ge", "Ge", "Ge", "Ge", "Ge", "Ge", "Ge", "Ge", "Ge", "Ge", "Ge", "Ge", "Ge", "Ge", "Ge", "Ge", "Si", "Si", "Si", "Si", "Si", "Si", "Si", "Si", "Si", "Si", "Si", "Ge", "Si", "Si", "Si", "Ge", "Ge", "Si", "Si", "Si", "Si", "Si", "Si", "Si", "Si", "Ge", "Si", "Si", "Si", "Si", "Si", "Ge", "Si", "Si", "Si", "Si", "Si", "Si", "Si", "Ge", "Ge", "Si", "Si", "Si", "Si", "Ge", "Si", "Si"], "positions_A": [[7.948, 7.965, 0.72], [1.991, 7.945, 2.135], [1.991, 1.987, 3.551], [7.942, 1.986, 4.966], [7.942, 7.942, 6.387], [1.985, 7.942, 7.808], [1.986, 1.985, 9.229], [7.941, 1.985, 10.648], [7.941, 7.943, 12.069], [1.984, 7.941, 13.487], [1.978, 1.984, 14.902], [7.947, 1.982, 16.349], [7.942, 3.948, 0.72], [1.993, 3.969, 2.128], [1.987, 5.955, 3.547], [7.942, 5.956, 4.965], [7.942, 3.972, 6.388], [1.985, 3.972, 7.809], [1.986, 5.957, 9.229], [7.941, 5.958, 10.648], [7.942, 3.971, 12.065], [1.98, 3.973, 13.488], [1.98, 5.958, 14.909], [7.947, 5.96, 16.349], [3.966, 7.94, 0.694], [5.951, 7.945, 2.126], [5.952, 1.985, 3.549], [3.972, 1.986, 4.973], [3.971, 7.941, 6.39], [5.957, 7.942, 7.808], [5.956, 1.986, 9.228], [3.972, 1.986, 10.65], [3.973, 7.943, 12.073], [5.958, 7.941, 13.496], [5.964, 1.99, 14.912], [3.966, 2.008, 16.315], [3.971, 3.973, 0.686], [5.949, 3.969, 2.127], [5.955, 5.957, 3.544], [3.972, 5.957, 4.968], [3.972, 3.973, 6.39], [5.957, 3.972, 7.809], [5.956, 5.957, 9.228], [3.972, 5.957, 10.651], [3.971, 3.971, 12.073], [5.962, 3.973, 13.49], [5.962, 5.953, 14.918], [3.966, 5.937, 16.325], [0.001, 0.001, 17.729], [1.963, 0.003, 19.065], [1.982, 1.988, 20.384], [0.003, 1.985, 21.716], [0.004, 0.03, 23.063], [1.989, 0.011, 24.37], [1.986, 1.986, 25.705], [0.004, 1.983, 27.041], [0.025, 3.97, 17.706], [1.989, 3.966, 19.041], [2.007, 5.953, 20.364], [0.003, 5.957, 21.722], [7.942, 3.941, 23.056], [1.985, 3.96, 24.363], [1.981, 5.957, 25.657], [0.004, 5.96, 27.039], [3.97, 0.007, 17.723], [5.979, 0.003, 19.067], [5.96, 1.964, 20.404], [3.968, 1.981, 21.71], [3.968, 0.006, 23.041], [5.953, 0.011, 24.372], [5.957, 1.99, 25.711], [3.967, 2.007, 27.018], [3.945, 3.964, 17.697], [5.953, 3.966, 19.041], [5.936, 5.976, 20.384], [3.968, 5.961, 21.714], [3.972, 3.966, 23.034], [5.957, 3.961, 24.364], [5.962, 5.953, 25.664], [3.967, 5.933, 27.014], [0.001, 0.027, 28.4], [1.964, 0.012, 29.738], [1.982, 1.988, 31.067], [0.004, 1.986, 32.394], [0.025, 3.945, 28.378], [1.989, 3.957, 29.716], [2.009, 5.953, 31.025], [0.004, 5.955, 32.378], [3.971, 0.03, 28.394], [5.978, 0.012, 29.74], [5.96, 1.963, 31.089], [3.967, 1.98, 32.386], [3.946, 3.941, 28.371], [5.953, 3.956, 29.717], [5.934, 5.977, 31.047], [3.967, 5.961, 32.372]]}, "run_times": ["r²SCAN+rVV10 relaxation of a strained layer in VASP, 2 runs (4 to 32 atoms): 118 to 575 s each on 16 vCPUs (AMD EPYC).", "r²SCAN and HSE06 levels of a strained layer in VASP, 2 runs (4 to 32 atoms): 287 to 620 s each on 16 vCPUs (AMD EPYC).", "r²SCAN levels of a strained layer, without and with spin–orbit coupling, in VASP, 2 runs (4 to 32 atoms): 84 to 434 s each on 16 vCPUs (AMD EPYC, Intel Xeon).", "r²SCAN relaxation of the superlattice in VASP (96 atoms): 3,068 s on 60 vCPUs (Intel Xeon)."]}